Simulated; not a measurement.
{"formula": "Hf6FeSn2", "space_group": "P-62m", "property": "magnetic moments under pressure", "method": {"name": "r²SCAN, from cells of slightly less and more volume with the shape and atoms relaxed, at 0 K", "program": "dft", "known_error": "In our tests of r²SCAN on three strongly magnetic metals, the net moment's fall with pressure was within 12% of the measured one in two of them, but three times too small in YFe₂, and in 29 crystals whose d ln m/d ln V was 1 or more, another meta-GGA found no magnetic order in half, and typically differed by a factor of two in the rest."}, "notes": ["The values leave out spin–orbit coupling.", "The remaining notes are on the crystal's structure and ground state.", "r²SCAN can give a metal moments that are too large, or that the real one lacks, and can choose the wrong order."], "caution": "The crystal's structure or ground state is in some doubt; see the notes after the results.", "values": {"log_moment_slope_with_log_volume": 3.57, "hydrostatic_bulk_modulus_GPa": 123}, "structure": {"cell": {"a": 7.934, "c": 3.411}, "sites": [["Hf", "3f", 0.3869, 0, 0], ["Hf", "3g", 0.757, 0, 0.5], ["Fe", "1a", 0, 0, 0], ["Sn", "2d", "1/3", "2/3", 0.5]], "relaxed_in": "r²SCAN", "starting_structure": "a calculated one from the Open Quantum Materials Database"}, "ground_state": {"method": "r²SCAN", "program": "dft", "energy_above_hull_meV_per_atom": 0, "magnetic_order": "ferromagnetic", "kind_of_order_is_decided_in_this_method": false}, "notes_on_the_results": {"notes": ["With 2% less and more volume (steps of 0.02 in ln V), and the shape and atoms relaxed, in the same magnetic order, the pressure changes by +2.57 and −2.36 GPa, which is a bulk modulus of 123 GPa. Each 1% of volume changes a by 0.30% and c by 0.40%.", "The integral of the spin density's size, which is 0.25 μB per atom, changes by −7.21% when squeezed and by +7.07% when stretched, so d ln m/d ln V is 3.57. The net moment changes by −0.049 and +0.055 μB per formula unit.", "The remaining notes are on the crystal's structure and ground state.", "The magnetic order is undecided, since the lowest states are too close to rank with confidence."]}, "run_times": {"this_property": ["r²SCAN relaxation in a fixed cell, 7 runs (9 atoms, 735 k-points, spin-polarised): from 36 s to 94 s (both of those: 2 steps) on 16 vCPUs, summing to 6.3 min."]}}